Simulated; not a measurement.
{"formula": "Rb3Tm2Cu4Br13", "space_group": "Pn-3", "property": "orbital make-up of the electronic states", "method": {"name": "r²SCAN+rVV10, with Löwdin's projections of the states", "program": "our DFT code", "known_error": "In our tests on 61 crystals, our DFT code and VASP agreed within 0.05 eV on a centre and 1 point on a share nine times in ten, but another choice of orbitals often changes a share by 10 to 60% of itself, and typically moves a centre by 0.1 eV, or by 0.3 for an early metal's d and 0.7 for a metal's p."}, "notes": ["Our DFT code projects the states on free atoms' orbitals, made orthogonal by Löwdin's method, and our own script averages over energy, so counts and shares are approximate.", "A shell's centre is the mean energy of the middle 80% of its filled states, over all its element's atoms, and its marks are the means around their 10% and 90% points. Its count includes its share of the bonds, so a formally empty shell has one too.", "Energies are from the valence-band top, and states are counted down to −12 eV, or −17 for Rb 4p, Tm 5d and Br 4p. A shell may have gaps between its marks, so its centre is a mean and needn't be a level. Weight in a distant band can pull a mark far out, and the centre too.", "The shares of the highest filled and the lowest empty state are means over any states that are degenerate with them. Those within 0.3 eV can differ, since a flatter band nearby can outweigh that state.", "The d shell of Tm is wide enough to take in part of the neighbours' states, so its weight in the filled states can be too high.", "These states are calculated without spin–orbit coupling, which would split Br 4p and Rb 4p.", "The remaining notes are on the crystal's structure and ground state.", "Tm is calculated as trivalent, with its 4f electrons held in the core, so their moment and levels are left out. Its PAW file is pslibrary's, regenerated with an added f projector that was set by agreement with VASP.", "r²SCAN+rVV10 puts Cu's and Ag's filled d levels too high, so such a compound's gap is typically 1 to 2 eV too narrow, and can close."], "caution": "Some of these results are doubtful; see the notes after them.", "values": {"filled_shells": {"Rb 4p": {"electrons_per_atom": 6.0, "centre_eV": -11.19, "lower_mark_eV": -11.2, "upper_mark_eV": -11.2}, "Tm 5d": {"electrons_per_atom": 1.8, "centre_eV": null, "lower_mark_eV": null, "upper_mark_eV": -1.9}, "Cu 3d": {"electrons_per_atom": 9.9, "centre_eV": -0.79, "lower_mark_eV": -2.8, "upper_mark_eV": -0.2}, "Br 4p": {"electrons_per_atom": 5.5, "centre_eV": -3.56, "lower_mark_eV": -4.9, "upper_mark_eV": -2.0}}, "shares_within_0.3_eV_of_the_valence_band_top_percent": {"Cu 3d": 75, "Br 4p": 22, "Tm 5d": 1, "the rest": 2}, "shares_within_0.3_eV_of_the_conduction_band_bottom_percent": {"Tm 5d": 50, "Br 4p": 3, "the rest": 47}, "shares_of_the_highest_filled_state_percent": {"Cu 3d": 73, "Br 4p": 26, "the rest": 2}, "shares_of_the_lowest_empty_state_percent": {"Tm 5d": 26, "the rest": 73}}, "structure": {"origin_choice": 2, "cell": {"a": 10.889}, "sites": [["Rb", "6d", 0.25, 0.75, 0.75], ["Tm", "4b", 0, 0, 0], ["Cu", "8e", 0.3781, 0.3781, 0.3781], ["Br", "2a", 0.25, 0.25, 0.25], ["Br", "24h", 0.0146, 0.2503, 0.9733]], "relaxed_in": "r²SCAN+rVV10", "starting_structure": "a measured one from the Crystallography Open Database"}, "ground_state": {"method": "r²SCAN+rVV10", "program": "our DFT code", "energy_above_hull_meV_per_atom": 10, "magnetic_order_without_4f_moments": "none"}, "notes_on_the_results": {"notes": ["Part of Tm 5d lies far down, among the s bands, which pull its lower mark down to −15.5 eV, and can pull its centre too, which comes out at −5.16 eV, so neither is given as a value.", "The highest energy at which Rb 4p holds most of the states is −11.15 eV, and the next band begins 5.40 eV above that.", "The rest of the states lies in shells that aren't named, such as most elements' outer s, or in no orbital, as between the atoms. At the conduction-band bottom it is so large that the named shells are a poor description. Most metals' empty p shells aren't projected on, so their neighbours' counts and shares take in part of that weight.", "The remaining notes are on the crystal's structure and ground state.", "r²SCAN binds monovalent Cu in halides too weakly against divalent Cu and the metal, by 0.3 to 0.5 eV for each Cu atom in our tests against measurement. So it makes the real CuCl, CuBr and CuI unstable, and halides with less Cu too stable. Tm's empty 4f level may really lie below the conduction band, and narrow the gap."]}, "run_times": {"this_property": ["Our DFT code, r²SCAN+rVV10 single point with density of states (44 atoms, 3×3×3 k-mesh, 5×5×5 k-mesh for the density of states): 83 s on 16 vCPUs (AMD EPYC)."]}}